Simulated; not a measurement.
{"formula": "Tl4MgU3Te8", "space_group": "R-3m", "property": "orbital make-up of the electronic states", "method": {"name": "r²SCAN+rVV10, with Löwdin's projections of the states", "program": "our DFT code", "known_error": "In our tests on 61 crystals, our DFT code and VASP agreed within 0.05 eV on a centre and 1 point on a share nine times in ten, but another choice of orbitals often changes a share by 10 to 60% of itself, and typically moves a centre by 0.1 eV, or by 0.3 for an early metal's d and 0.7 for a metal's p."}, "notes": ["Our DFT code projects the states on free atoms' orbitals, made orthogonal by Löwdin's method, and our own script averages over energy, so counts and shares are approximate.", "A shell's centre is the mean energy of the middle 80% of its filled states, over all its element's atoms, and its marks are the means around their 10% and 90% points. Its count includes its share of the bonds, so a formally empty shell has one too.", "Energies are from the Fermi level, and states are counted down to −12 eV, or −17 for Tl 6s, Tl 6p, U 6d, Te 5s and Te 5p. A shell may have gaps between its marks, so its centre is a mean and needn't be a level. Weight in a distant band can pull a mark far out, and the centre too.", "In reality the 5f states of U are much changed by spin–orbit coupling and by correlation, which are left out, so their figures are only a rough guide.", "Densities of states are of both spins, and are converged to about 5%, except beside narrow peaks and in dips. Those at the Fermi level are averaged over about 0.1 eV, so beside a steep edge they take in its tail.", "The rest of the states lies in shells that aren't named, such as most elements' outer s, or in no orbital, as between the atoms. Most metals' empty p shells aren't projected on, so their neighbours' counts and shares take in part of that weight.", "The d shell of U is wide enough to take in part of the neighbours' states, so its weight in the filled states and at the Fermi level can be too high.", "These states are calculated without spin–orbit coupling, which would split Te 5p and Tl 6p.", "The remaining notes are on the crystal's structure and ground state.", "A partly filled 5f shell has several states in r²SCAN, and a calculation can end in one that is up to 0.1 eV per atom above the lowest, with another gap and another ranking of the magnetic orders. In our tests, r²SCAN's volumes for metals with moments on uranium ran from 4% too small to 7% too large.", "DFT can miss strong correlation in the 5f bands of uranium, so the real states at the Fermi level may be quite different.", "r²SCAN+rVV10 can give a metal moments that are too large, or that the real one lacks, and can choose the wrong order."], "caution": "The crystal's structure or ground state is in some doubt; see the notes after the results.", "values": {"filled_shells": {"Tl 6s": {"electrons_per_atom": 1.9, "centre_eV": -5.39, "lower_mark_eV": -6.5, "upper_mark_eV": -1.7}, "Tl 6p": {"electrons_per_atom": 1.0, "centre_eV": null, "lower_mark_eV": null, "upper_mark_eV": -1.9}, "U 6d": {"electrons_per_atom": 2.2, "centre_eV": null, "lower_mark_eV": null, "upper_mark_eV": -1.5}, "U 5f": {"electrons_per_atom": 3.1, "centre_eV": -0.68, "lower_mark_eV": -2.1, "upper_mark_eV": -0.3}, "Te 5s": {"electrons_per_atom": 1.7, "centre_eV": -11.15, "lower_mark_eV": -11.9, "upper_mark_eV": -9.5}, "Te 5p": {"electrons_per_atom": 4.4, "centre_eV": -2.67, "lower_mark_eV": -4.5, "upper_mark_eV": -1.5}}, "states_at_the_fermi_level_per_eV_per_atom": 0.2, "mean_states_per_eV_per_atom_in_ranges_from_the_fermi_level": {"−1.5 to 0 eV": 0.5, "−0.3 to 0 eV": 0.28, "0 to 0.3 eV": 0.18, "0 to 1.5 eV": 0.6}, "shares_at_the_fermi_level_percent": {"U 5f": 67, "Te 5p": 16, "U 6d": 12, "Tl 6p": 3, "Te 5s": 1, "the rest": 2}, "states_at_the_fermi_level_per_eV_per_atom_of_its_element": {"Tl 6s": 0.001, "Tl 6p": 0.022, "U 6d": 0.12, "U 5f": 0.7, "Te 5s": 0.002, "Te 5p": 0.064}}, "structure": {"cell": {"a": 8.861, "c": 24.353}, "sites": [["Tl", "3a", 0, 0, 0], ["Tl", "9e", 0.5, 0, 0], ["Mg", "3b", 0, 0, 0.5], ["U", "9d", 0.5, 0, 0.5], ["Te", "6c", 0, 0, 0.2404], ["Te", "18h", 0.1629, 0.8371, 0.5714]], "relaxed_in": "r²SCAN+rVV10", "starting_structure": "a calculated one from the Alexandria database"}, "ground_state": {"method": "r²SCAN+rVV10", "program": "our DFT code", "energy_above_hull_meV_per_atom": 1, "magnetic_order": "ferromagnetic", "kind_of_order_is_decided_in_this_method": false}, "notes_on_the_results": {"notes": ["Part of Tl 6p lies far down, among the s bands, which pull its lower mark down to −11.2 eV, and can pull its centre too, which comes out at −4.46 eV, so neither is given as a value.", "Part of U 6d lies far down, among the s bands, which pull its lower mark down to −10.8 eV, and can pull its centre too, which comes out at −3.68 eV, so neither is given as a value.", "Within 1.5 eV of the Fermi level the density of states, per eV and atom and averaged over about 0.1 eV, is highest (1.42) at the upper end of that range. Within 1.5 eV of the Fermi level it is lowest (0.016) at +0.50 eV.", "The remaining notes are on the crystal's structure and ground state.", "The ground state's moments on uranium are the spins alone, without the orbital moments that spin–orbit coupling brings. The real moments on uranium, and their order, may be quite different, and in many such metals they vanish.", "The magnetic order is undecided, since a further order might lie lower by a rougher run, and the search that included it couldn't be completed."]}, "run_times": {"this_property": ["Our DFT code, r²SCAN+rVV10 single point with density of states (16 atoms, 5×5×5 k-mesh, 9×9×9 k-mesh for the density of states, spin-polarised): 7.6 min on 16 vCPUs (AMD EPYC)."]}}